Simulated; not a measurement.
{"formula": "Mg2Pt9In", "space_group": "P4/mmm", "property": "electric field gradients and quadrupole couplings", "method": {"name": "r²SCAN", "program": "dft", "known_error": "These runs use's own PAW data, which differ from the ground state's."}, "notes": ["The gradients are for atoms at rest. Vzz is the tensor's principal value of largest size. A coupling is the size of eQVzz/h, for the isotope's tabulated quadrupole moment Q (Stone, IAEA, INDC(NDS)-0833, 2021). A site's number counts its element's sites in the structure's order.", "Spin–orbit coupling is left out, which can move the gradients at and beside Pt and In. In our tests it moved some heavy elements' by next to nothing, and Bi's in Bi₂Se₃ by over half."], "caution": "Some of these results are doubtful; see the notes after them.", "values": {"sites": {"Mg": {"Vzz_1e21_V_per_m2": -0.04}, "Pt1": {"Vzz_1e21_V_per_m2": -7.92, "asymmetry": 0.0, "Vzz_axis": "along c"}, "Pt2": {"Vzz_1e21_V_per_m2": -7.51, "asymmetry": 0.12, "Vzz_axis": "at right angles to c"}, "Pt3": {"Vzz_1e21_V_per_m2": -6.83, "asymmetry": 0.0, "Vzz_axis": "along c"}, "Pt4": {"Vzz_1e21_V_per_m2": -7.26, "asymmetry": 0.06, "Vzz_axis": "at right angles to c"}, "In": {"Vzz_1e21_V_per_m2": 1.32, "asymmetry": 0.0, "isotope": "115In", "quadrupole_coupling_size_MHz": 24.6, "highest_NQR_line_MHz": 4.11}}}, "structure": {"cell": {"a": 3.954, "c": 11.895}, "sites": [["Mg", "2g", 0, 0, 0.3359], ["Pt", "1c", 0.5, 0.5, 0], ["Pt", "2e", 0, 0.5, 0.5], ["Pt", "2h", 0.5, 0.5, 0.3365], ["Pt", "4i", 0, 0.5, 0.1728], ["In", "1a", 0, 0, 0]], "relaxed_in": "r²SCAN", "starting_structure": "a calculated one from the Alexandria database"}, "ground_state": {"method": "r²SCAN", "program": "dft", "energy_above_hull_meV_per_atom": 2, "magnetic_order": "none"}, "notes_on_the_results": {"notes": ["By Löwdin's projections in the DFT code, Pt1's d orbitals hold 9.05 electrons, and dxy + dx²−y² − (dxz + dyz)/2 − dz² is +0.04, with z along the axis of Vzz; Pt2's d orbitals hold 9.08 electrons, and dxy + dx²−y² − (dxz + dyz)/2 − dz² is +0.15, with z along the axis of Vzz; Pt4's d orbitals hold 9.05 electrons, and dxy + dx²−y² − (dxz + dyz)/2 − dz² is +0.11, with z along the axis of Vzz. These counts move charge from anions to cations, so they compare only between sites with like neighbours, and to about 0.03 electron. A positive imbalance makes Vzz more positive, but uneven p orbitals, which aren't counted, often outweigh it.", "The gradient at Pt1, Pt2, Pt3 and Pt4 is what is left of large parts that cancel.", "At Mg and In, a coarser mesh of k-points may change the gradient by up to a quarter, or by 0.04 × 10²¹ V/m² where it is small.", "We haven't compared a gradient at Pt1, Pt2, Pt3 and Pt4 with measurement, so the known error doesn't cover it.", "At Mg the asymmetry comes out as 0.00, and 25Mg's coupling and highest NQR line as 0.177 and 0.053 MHz. Only Vzz is given as a value, and it shows only that the gradient is near zero, since in a metal so small a one may be mostly the k-mesh's noise."]}, "run_times": {"this_property": ["r²SCAN single point with electric field gradients (12 atoms, 1,014 k-points): 44 s on 4 vCPUs (Intel Xeon).", "r²SCAN single point with electric field gradients on a coarser k-mesh as a check (12 atoms, 486 k-points): 46 s on 4 vCPUs (Intel Xeon).", "r²SCAN single point (12 atoms, 486 k-points): 35 s on 4 vCPUs (AMD EPYC).", "Together these used 8.3 vCPU-minutes."]}}